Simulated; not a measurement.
{"formula": "CuV6O15", "space_group": "P1", "property": "magnetic ground state among collinear orders", "method": {"name": "r²SCAN+U (U = 1 eV on V)", "program": "dft", "known_error": "On oxides and halides with a U in our tests, it told rightly whether a magnet has a net moment or is an antiferromagnet in 158 of 184, missed measured ordered moments by 0.3 μB on average, and gave an order to 10 of 11 that really have none. Its competing phases and elements may have used one too. Put on one zero, their energies agreed within 0.13 meV per atom in nine of ten, but about one magnetic run in fifty ended in another state."}, "notes": ["The moments are spins alone, and a site's is that within a sphere whose radius is about 0.4 of its atom's shortest bond.", "A label such as Cu2 counts that element's sites, in the structure's order.", "r²SCAN binds monovalent Cu in oxides too weakly against divalent Cu and the metal, by about 0.1 eV for each Cu atom in our test against measurement. So it makes Cu₂O unstable against CuO and Cu, though the real one is stable.", "A U can give moments to a compound with one d electron that really has none, as it does the metal SrVO₃, and VO₂, whose ions really pair."], "caution": "Some of these results are doubtful; see the notes after them.", "values": {"magnetic_order": "ferromagnetic", "kind_of_order_is_decided_in_this_method": false, "net_moment_μB_per_formula_unit": 1.0, "magnetisation_T": 0.044, "site_moments_μB": {"Cu2": -0.08, "V3": 0.09, "V4": 0.61, "V5": 0.19, "V6": 0.58, "V9": 0.05, "V10": 0.1, "V11": 0.05, "V12": 0.08, "O9": -0.05, "O10": -0.1, "O13": -0.08, "O14": -0.04, "O16": -0.09}, "list_of_orders": [{"order": "spins opposed in none of the V4–V6 pairs at 3.38 Å and all at 4.66 Å", "energy_meV_per_magnetic_atom": -0.1}, {"order": "parallel spins", "energy_meV_per_magnetic_atom": 0}, {"order": "spins opposed in all of the V4–V6 pairs at 3.38 Å and all at 4.66 Å", "energy_meV_per_magnetic_atom": 13.2}, {"order": "spins opposed in all of the V4–V6 pairs at 3.38 Å and none at 4.66 Å", "energy_meV_per_magnetic_atom": 14.9}]}, "structure": {"cell": {"a": 7.199, "b": 7.858, "c": 10.101, "alpha": 106.66, "beta": 90.17, "gamma": 103.11}, "sites": [["Cu", "1a", 0.0036, -0.0113, 0.0072], ["Cu", "1a", 0.4682, 0.1244, 0.7134], ["V", "1a", 0.1053, 0.4148, 0.2491], ["V", "1a", 0.1327, 0.4994, 0.9384], ["V", "1a", 0.2192, 0.8644, 0.2363], ["V", "1a", 0.3355, 0.3198, 0.4763], ["V", "1a", 0.414, 0.6646, 0.7562], ["V", "1a", 0.4407, 0.7455, 0.4403], ["V", "1a", 0.6031, 0.4037, 0.2443], ["V", "1a", 0.6277, 0.5116, 0.9421], ["V", "1a", 0.7201, 0.8578, 0.2346], ["V", "1a", 0.8309, 0.3109, 0.4659], ["V", "1a", 0.9146, 0.6457, 0.7519], ["V", "1a", 0.9428, 0.7552, 0.4477], ["O", "1a", -0.0023, 0.949, 0.5572], ["O", "1a", 0.0622, 0.2145, 0.1386], ["O", "1a", 0.0843, 0.3464, 0.4267], ["O", "1a", 0.095, 0.2857, 0.8849], ["O", "1a", 0.1417, 0.5518, 0.1242], ["O", "1a", 0.1473, 0.5817, 0.7691], ["O", "1a", 0.1725, 0.7008, 0.3913], ["O", "1a", 0.1969, 0.8777, 0.0788], ["O", "1a", 0.2738, 0.0808, 0.3433], ["O", "1a", 0.3441, 0.2766, 0.6238], ["O", "1a", 0.3677, 0.456, 0.3007], ["O", "1a", 0.3976, 0.5835, 0.9271], ["O", "1a", 0.4036, 0.5996, 0.5714], ["O", "1a", 0.4534, 0.8814, 0.8021], ["O", "1a", 0.4578, 0.81, 0.2622], ["O", "1a", 0.4842, 0.9455, 0.5533], ["O", "1a", 0.5465, 0.2088, 0.1373], ["O", "1a", 0.5568, 0.2922, 0.8818], ["O", "1a", 0.5961, 0.3451, 0.4219], ["O", "1a", 0.6402, 0.5534, 0.1257], ["O", "1a", 0.6522, 0.6006, 0.7765], ["O", "1a", 0.6879, 0.709, 0.3958], ["O", "1a", 0.75, 0.8732, 0.0774], ["O", "1a", 0.7735, 0.0784, 0.3439], ["O", "1a", 0.8141, 0.2856, 0.6165], ["O", "1a", 0.8636, 0.4439, 0.2888], ["O", "1a", 0.8917, 0.5533, 0.9169], ["O", "1a", 0.9028, 0.6007, 0.5674], ["O", "1a", 0.9563, 0.8126, 0.2704], ["O", "1a", 0.9769, 0.865, 0.8168]], "relaxed_in": "r²SCAN+U (U = 1 eV on V)", "starting_structure": "a calculated one from the Alexandria database"}, "ground_state": {"method": "r²SCAN+U", "program": "dft", "energy_above_hull_meV_per_atom": 17}, "notes_on_the_results": {"notes": ["By their coarse meshes of k-points, the list's energies can be several meV off.", "The magnetic order is undecided, since the lowest states are too close to rank with confidence. One of them has opposed spins and no net moment, and the values are for another.", "This is the lowest state found from 37 collinear starts. The list's distances and energies, per magnetic atom, are from rougher runs with fewer k-points, on one structure close to the final one. With the two compared states relaxed and with the full k-points, the best other state lies 0.4 meV per magnetic atom higher. The atoms that count as magnetic here are 1/6 of the V.", "The electrons with a U may settle in several states, and this is the lowest that a search found in this cell."]}}